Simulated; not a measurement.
{"formula": "Y2PdSi3", "space_group": "Fmmm", "property": "optical response and colour of a metal", "method": {"name": "r²SCAN", "program": "dft", "known_error": "In our tests on 21 metals, its reflectance near 633 nm missed the measured one by 4 percentage points in the median, but by 19 to 28 in copper, TiN and AuAl₂, and in an earlier test by 38 in VN."}, "notes": ["The spectrum is that of independent particles, without local fields or spin–orbit coupling. The free electrons' damping isn't calculated, but taken as 0.1 eV. The transitions between bands are smeared by 0.1 eV, and their lifetimes, which would smooth peaks and dips, are left out.", "A reflectance is a flat surface's at normal incidence, and the colour is that of its mirror reflection in daylight. They and ε are means over polarisations. The film is free-standing and has that mean ε, and the sunlight is AM1.5G. The sphere is far smaller than the wavelength, and a value for a range is a mean over photon energy. The dip is the lowest clear local minimum from 390 to 750 nm, and its place is only rough.", "The lowest plasmon is taken as the first energy at which ε₁ rises through zero with an ε₂ under 2, or under 5 if that zero is sharp. The strongest peak of energy loss can lie far higher. Over 8 eV ε₁ often grazes zero, so the plasmon can be many eV wide, and another zero could have counted. Its energy hasn't been tested against measurement."], "structure": {"cell": {"a": 8.179, "b": 8.123, "c": 14.066}, "sites": [["Y", "8f", 0.25, 0.25, 0.25], ["Y", "8g", 0.2446, 0, 0], ["Pd", "8i", 0, 0, 0.3331], ["Si", "8i", 0, 0, 0.1658], ["Si", "16m", 0, 0.2505, 0.0831]], "relaxed_in": "r²SCAN", "starting_structure": "a calculated one from the Alexandria database"}, "values": {"unscreened_plasma_energy_of_free_electrons_eV": 3.33, "least_unscreened_plasma_energy_over_polarisations_eV": 3.19, "polarisation_of_plasmon_and_onset": "none, as they are those of the mean ε", "lowest_plasmon_eV": 15.54, "interband_onset_eV": null, "reflectance_percent": {"450 nm": 43, "550 nm": 48, "633 nm": 48, "650 nm": 48}, "permittivity_at_633_nm": {"ε1": 7.0, "ε2": 19}, "dip_in_reflectance": {"wavelength_nm": 470, "reflectance_percent": 43}, "interband_ε2": {"0.5 eV": 23, "0.75 eV": 21, "1 eV": 16, "1.25 eV": 13, "1.5 eV": 15, "2 eV": 19, "3 eV": 15, "5 eV": 7.8}, "colour_CIELAB": {"L*": 74, "a*": 1, "b*": 4, "C*": 4}, "sunlight_absorbed_by_an_opaque_piece_percent": 52, "daylight_through_a_10_nm_film_percent": 26, "width_of_hyperbolic_range_eV": 0.0, "absorption_of_a_small_sphere_in_water_um2_per_um3": {"400 to 700 nm": 13, "700 to 1350 nm": 6.1}, "mean_interband_ε2_from_800_to_2500_nm": 17}, "ground_state": {"method": "r²SCAN", "program": "dft", "energy_above_hull_meV_per_atom": 0, "magnetic_order": "none"}, "notes_on_the_results": {"notes": ["The free electrons' plasma energy is 3.33 eV (3.2 along a, 3.5 along b and 3.2 along c). The mean ε₁ first rises through zero at 0.96 eV, but with an ε₂ of 19 that is too damped to count as a plasmon. The lowest zero that is sharp, or has little loss, is the plasmon at 15.54 eV.", "Up to 8 eV, the mean ε₂ of the transitions between bands has a local peak of 20 at 1.9 eV. It is already over 1 at 0.3 eV, the lowest energy that is looked at, so no onset is given. A clear window, in which it stays under 1 just above the plasmon, is looked for only where the plasmon lies under 5 eV.", "At 633 nm, by axis, ε is 10 + 11i along a, 7.6 + 24i along b and 3.4 + 23i along c. Depending on the polarisation, it reflects 39% along a, 53% along b and 54% along c, a contrast of 15 points.", "The absorption of a small sphere of it in water has no strong, clear peak between 0.5 and 5 eV, but rises to 63 μm² per μm³ by 5 eV. The sphere's plasmon needs ε₁ near −3.5 and a small ε₂.", "From 5.40 eV to 6.79 eV, ε₁ is negative for one polarisation and positive for another, and that is the widest of several such stretches. But to count as hyperbolic it has to be larger in size than ε₂ in both, and no such range is 0.05 eV wide. Within that stretch it comes nearest at 6.08 eV, where ε is 1.2 + 6.6i along a, −2.2 + 8.1i along b and −3.4 + 6.9i along c."]}, "run_times": {"this_property": ["r²SCAN single point with independent-particle optics (12 atoms, 243 k-points, 98 empty bands): 21 min on 4 vCPUs (AMD EPYC)."]}}